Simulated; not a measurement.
{"formula": "Mg2MnVO6", "space_group": "P1", "property": "piezoelectric response", "method": {"name": "r²SCAN+U (U = 1.7 eV on Mn and 1 eV on V), from the Berry phases and stresses of strained cells, the Born charges and the vibrations at Γ, at 0 K, with those charges from Berry phases, and with the electronic permittivity in HSE06, in its magnetic order", "program": "dft", "known_error": "In our tests of r²SCAN on three crystals like wurtzite, d₃₃ was 2 to 20% from the measured one, and a soft crystal's coefficients, or those whose electrons' and atoms' parts largely cancel, can be much further off; none of those tests was on a magnet."}, "notes": ["Perturbation theory here doesn't take r²SCAN with spin, so the electronic permittivity, on which k² and g rest in part, is HSE06's. In our tests HSE06's electronic permittivity was 5% below the measured one in MnO, and 7 to 25% below PBEsol+U's in four oxides.", "The coefficients are the independent ones of one domain, in Voigt's notation, with x along a and y in the plane of a and b. e is for a held strain, and d for a free crystal. Both change sign in the inverted crystal.", "The remaining notes are on the crystal's structure and ground state.", "In our tests on oxides, the gap in r²SCAN with a U missed measured ones by 0.5 eV on average, and was about as often too wide as too narrow.", "r²SCAN+U can choose the wrong magnetic order, or give one to a crystal that really has none."], "values": {"largest_longitudinal_e_C_per_m2": 2.82, "largest_longitudinal_d_pC_per_N": 13.4, "largest_shear_d_pC_per_N": 24.5, "size_of_hydrostatic_d_pC_per_N": 9.7, "largest_longitudinal_g_mV_m_per_N": 59.6, "largest_thickness_coupling_k2_percent": 14.0, "largest_shear_thickness_coupling_k2_percent": 16.0, "largest_clamped_film_e31f_C_per_m2": 1.58, "largest_harvesting_figure_GPa": 10.9, "e_C_per_m2": {"e11": -0.28, "e12": -0.23, "e13": -0.31, "e14": 0.7, "e15": -1.5, "e16": -0.53, "e21": -0.47, "e22": 0.04, "e23": -0.55, "e24": -1.36, "e25": -0.16, "e26": -0.1, "e31": -0.5, "e32": -1.01, "e33": -2.18, "e34": -0.36, "e35": 0.17, "e36": 0.24}, "d_pC_per_N": {"d11": -0.9, "d12": -0.8, "d13": -2.5, "d14": 11.1, "d15": -19.4, "d16": -8.0, "d21": -3.1, "d22": 3.9, "d23": -1.4, "d24": -19.4, "d25": -2.4, "d26": -0.1, "d31": 1.4, "d32": -1.7, "d33": -8.5, "d34": -2.8, "d35": 1.1, "d36": 3.0}}, "structure": {"cell": {"a": 4.976, "b": 5.048, "c": 5.34, "alpha": 61.93, "beta": 89.47, "gamma": 61.19}, "sites": [["Mg", "1a", 0, 0, 0], ["Mg", "1a", 0.4945, 0.0168, 0.481], ["Mn", "1a", 0.7825, 0.4374, 0.3543], ["V", "1a", 0.2833, 0.4253, 0.8536], ["O", "1a", 0.0752, 0.5157, 0.1649], ["O", "1a", 0.2091, 0.8578, 0.6983], ["O", "1a", 0.3985, 0.9539, 0.1469], ["O", "1a", 0.5623, 0.2689, 0.6623], ["O", "1a", 0.6871, 0.2479, 0.1703], ["O", "1a", 0.9304, 0.5189, 0.6602]], "relaxed_in": "r²SCAN+U (U = 1.7 eV on Mn and 1 eV on V)", "starting_structure": "a calculated one from the Alexandria database"}, "ground_state": {"method": "r²SCAN+U", "program": "dft", "energy_above_hull_meV_per_atom": 96, "magnetic_order": "ferromagnetic"}, "notes_on_the_results": {"notes": ["Elastic constants, with the atoms free and no field: C₁₁ = 314, C₁₂ = 119, C₁₃ = 91.9, C₂₂ = 269, C₂₃ = 77.8, C₃₃ = 251, C₄₄ = 75.2, C₅₅ = 86.8 and C₆₆ = 94.1 GPa, among others.", "The longitudinal e is largest in size along (x, y, z) = (−0.33, 0.50, 0.80), at −2.82 C/m². Of that, −0.24 comes from the electrons with the atoms held, and −2.58 from the atoms' shifts.", "A plate's most nearly longitudinal thickness vibration has a coupling k² of up to 14.0%, with the plate's normal along (x, y, z) = (−0.20, 0.52, 0.83). Along it, the static permittivity with the cell held is 19.7, and the stiffness against stretching is 276 GPa. A shear thickness vibration's k² is up to 16.0%, with the normal along (x, y, z) = (−0.75, 0.66, −0.07). Its motion is along (x, y, z) = (−0.05, −0.04, 1.00), with an e of 1.69 C/m² in size and a stiffness at zero field of 76.4 GPa. The static permittivity along that normal is 22.0.", "In a film that its substrate holds in the plane, the transverse coefficient e₃₁,f, which is the charge on its faces for a stretch in the plane, is up to 1.58 C/m² in size, with the film's normal along (x, y, z) = (−0.72, 0.61, 0.32). With that normal, e₃₁,f is +1.58 C/m² for a stretch along (x, y, z) = (0.32, 0.71, −0.63), against +0.64 for one across that. Of the +1.58, −0.22 comes from the electrons with the atoms held, and +1.80 from the atoms' shifts. The harvesting figure e₃₁,f²/ε is up to 10.9 GPa, with the normal along (x, y, z) = (−0.68, 0.64, 0.36), where e₃₁,f is 1.57 C/m² in size and the film's relative permittivity is 25.7.", "In size, the largest longitudinal d is 13.4 pC/N, along (x, y, z) = (−0.53, 0.51, 0.68). The largest voltage coefficient g of a plate with electrodes on its faces, which is d over the free crystal's permittivity, both along its normal, is 59.6 mV m/N, along (x, y, z) = (−0.35, 0.55, 0.76). The largest shear coefficient of any cut is 24.5 pC/N in size, with the field along (x, y, z) = (−0.60, 0.80, 0.00), and the shear in a plane that contains the field. The hydrostatic coefficient, which is the polarisation that an equal pressure on all sides gives, is 9.7 pC/N in size.", "For comparison, the crystal was relaxed again and calculated wholly in PBEsol, with a U of 3.9 eV on Mn and 2.4 eV on V. Its volume there is 0.3% larger. Its gap on the k-mesh is then 0.71 eV. That gives a largest longitudinal e of 2.74 C/m² and d of 13.8 pC/N. That relaxation, and any run in PBEsol with phonons or Berry phases, count in this record's times, but not in its values."]}, "run_times": {"this_property": ["r²SCAN+U finite-difference Γ-point phonons with their ground state (10 atoms, 448 k-points, spin-polarised): 12 min on 16 vCPUs (Intel Xeon).", "r²SCAN+U single point with Berry-phase polarisation, 74 runs (10 atoms, spin-polarised): from 11 s (448 k-points) to 58 s (9×9×9 k-mesh) on 16 vCPUs, summing to 31 min.", "HSE06 single point (10 atoms, 100 k-points, spin-polarised): 3.3 min on 16 vCPUs (Intel Xeon).", "HSE06 DFPT permittivity and Born charges with their ground state (10 atoms, 100 k-points, further k-points of its own for the field's response, spin-polarised): 8.1 min on 16 vCPUs (Intel Xeon).", "PBEsol+U single point, 4 runs (10 atoms, spin-polarised): from 4 s (48 k-points, light settings) to 10 s (5×5×5 k-mesh) on 4 vCPUs (AMD EPYC), summing to 27 s.", "PBEsol+U single point (10 atoms, 384 k-points, spin-polarised): 12 s on 16 vCPUs (AMD EPYC).", "PBEsol+U search for the lowest filling of the orbitals, 2 runs (10 atoms, 3×3×3 k-mesh, spin-polarised, light settings): 3 to 4 s each on 4 vCPUs (AMD EPYC).", "PBEsol+U relaxation, 2 runs (10 atoms, spin-polarised): 12 s (448 k-points, 2 steps) and 17 s (210 k-points, 9 steps) on 16 vCPUs (AMD EPYC).", "PBEsol+U single point with band energies, 3 runs (10 atoms, 448 k-points, spin-polarised): from 11 s (bands at 61 k-points) to 29 s (bands at 657 k-points) on 16 vCPUs, summing to 56 s.", "PBEsol+U DFPT Γ-point phonons, permittivity and Born charges with their ground state (10 atoms, 240 k-points, further k-points of its own for the field's response, spin-polarised): 2.5 min on 16 vCPUs (Intel Xeon).", "PBEsol+U single point with Berry-phase polarisation, 13 runs (10 atoms, 9×9×9 k-mesh, spin-polarised): 15 to 39 s each on 16 vCPUs, summing to 5.2 min.", "Together these used 17 vCPU-hours."]}}